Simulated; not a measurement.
{"formula": "TiAuAl", "space_group": "F-43m", "property": "effective masses", "method": {"name": "r²SCAN without spin–orbit coupling or phonons, as the bare bands' conductivity masses, averaged over each edge's carriers at 300 K", "program": "The DFT code and BoltzTraP2 26.3.1", "known_error": "In our tests against HSE06 with spin–orbit coupling, r²SCAN's mean masses were 8% off for the electrons of 12 semiconductors and 13% off for the holes of nine, which were mostly too light."}, "notes": ["The distance to the next band is the least at one k-point, among the states within 0.1 eV of the edge.", "Spin–orbit coupling on its heavy atoms can change the masses markedly.", "Coordinates of k are in the reciprocal axes of the conventional cell.", "The remaining notes are on the crystal's structure and ground state.", "In an intermetallic compound, boride, carbide or silicide of a transition metal, the gap in r²SCAN can be too wide as well as too narrow."], "caution": "The crystal's structure or ground state is in some doubt; see the notes after the results.", "values": {"electron_mass_mₑ": 0.85, "electron_density_of_states_mass_mₑ": 1.8, "effective_density_of_conduction_states_at_300_K_per_cm3": 6.2e+19, "conduction_bottom_at": "X", "distance_to_the_next_conduction_band_eV": 0.16, "hole_mass_mₑ": 2.1, "hole_density_of_states_mass_mₑ": 11, "effective_density_of_valence_states_at_300_K_per_cm3": 8.6e+20, "valence_top_at": "near k = (0.2, 0.2, 0)", "distance_to_the_next_valence_band_eV": 0.0}, "structure": {"cell": {"a": 6.068}, "sites": [["Ti", "4a", 0, 0, 0], ["Au", "4c", 0.25, 0.25, 0.25], ["Al", "4b", 0.5, 0.5, 0.5]], "relaxed_in": "r²SCAN", "starting_structure": "a calculated one from the Alexandria database"}, "ground_state": {"method": "r²SCAN", "program": "dft", "energy_above_hull_meV_per_atom": 42, "magnetic_order": "none"}, "notes_on_the_results": {"notes": ["The remaining notes are on the crystal's structure and ground state.", "The crystal lies 42 meV per atom above another structure of this formula, one from the Materials Project in space group P6_3/mmc."]}, "run_times": {"this_property": ["r²SCAN single point with band energies, 6 runs (3 atoms, 7×7×7 k-mesh): from 5 s (bands at 45 k-points) to 10 s (bands at 320 k-points) on 4 vCPUs (AMD EPYC), summing to 48 s.", "BoltzTraP2, band interpolation and Boltzmann transport (3 atoms, 5 bands, 691 irreducible k-points): 46 s on 4 vCPUs (AMD EPYC).", "Together these used 6.3 vCPU-minutes."]}}